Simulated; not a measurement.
{"formula": "C13H15NO6", "space_group": "P-1", "property": "spin–orbit splittings at the band edges", "method": {"name": "r²SCAN with spin–orbit coupling", "program": "dft", "known_error": "In our tests on 11 semiconductors with no atom heavier than tellurium, r²SCAN's split-off energies were typically 5% under the measured ones (in Carrier and Wei, arXiv:cond-mat/0403409), while its gaps are usually too narrow, and its spin splittings have had only one test against measurement (Sakano et al., arXiv:1205.3005)."}, "notes": ["The bands, and so the gap, were made self-consistent with spin–orbit coupling, with no atom moved.", "The crystal has an inversion, which with time reversal keeps every level twofold, so no band's spins are split.", "Coordinates of k are in the reciprocal axes of the conventional cell.", "The remaining notes are on the crystal's structure and ground state.", "In a crystal of molecules, the gap in r²SCAN+rVV10 was typically 35 to 45% narrower than by G₀W₀ in our tests."], "structure": {"cell": {"a": 5.433, "b": 11.339, "c": 11.871, "alpha": 63.13, "beta": 77.48, "gamma": 85.05}, "sites": [["C", "2i", 0.0262, 0.3442, 0.4764], ["C", "2i", 0.1274, 0.3436, 0.3507], ["C", "2i", 0.2223, 0.6522, 0.4833], ["C", "2i", 0.2174, 0.0665, 0.2741], ["C", "2i", 0.2486, 0.1858, 0.0342], ["C", "2i", 0.2822, 0.3283, 0.0119], ["C", "2i", 0.3312, 0.6511, 0.3589], ["C", "2i", 0.3192, 0.9855, 0.3812], ["C", "2i", 0.3224, 0.056, 0.7553], ["C", "2i", 0.3468, 0.0887, 0.1509], ["C", "2i", 0.4235, 0.9736, 0.8627], ["C", "2i", 0.4448, 0.6448, 0.9921], ["C", "2i", 0.4502, 0.0752, 0.6333], ["H", "2i", 0.0176, 0.4074, 0.8939], ["H", "2i", 0.0384, 0.1147, 0.285], ["H", "2i", 0.0472, 0.169, 0.0456], ["H", "2i", 0.1583, 0.341, 0.5345], ["H", "2i", 0.1446, 0.1051, 0.7663], ["H", "2i", 0.1596, 0.3451, 0.089], ["H", "2i", 0.2346, 0.5172, 0.8701], ["H", "2i", 0.2196, 0.9688, 0.477], ["H", "2i", 0.2489, 0.6704, 0.2031], ["H", "2i", 0.3127, 0.4075, 0.8105], ["H", "2i", 0.3524, 0.6453, 0.5434], ["H", "2i", 0.3231, 0.9563, 0.9587], ["H", "2i", 0.349, 0.1761, 0.9483], ["H", "2i", 0.373, 0.138, 0.5489], ["H", "2i", 0.4404, 0.3327, 0.2428], ["O", "2i", -0.0035, 0.3508, 0.2763], ["O", "2i", 0.1738, 0.6885, 0.2788], ["O", "2i", 0.2874, 0.6257, 0.0943], ["O", "2i", 0.3759, 0.332, 0.3292], ["O", "2i", 0.3885, 0.6447, 0.8955], ["O", "2i", 0.4515, 0.3832, 0.666], ["N", "2i", 0.2091, 0.421, 0.8882]], "relaxed_in": "r²SCAN+rVV10", "starting_structure": "a measured one from the Crystallography Open Database"}, "values": {"r²SCAN_gap_without_the_coupling_eV": 2.89, "r²SCAN_gap_with_the_coupling_eV": 2.89, "valence_top_at": "near k = (0.5, 0.25, 0.54)", "conduction_bottom_at": "zone-boundary point k = (0, 0, 0.5)", "valence_spin_splitting_meV": 0, "valence_spin_splitting_coefficient_α_eV_Å": 0, "conduction_spin_splitting_meV": 0, "conduction_spin_splitting_coefficient_α_eV_Å": 0}, "ground_state": {"method": "r²SCAN+rVV10", "program": "dft", "energy_above_hull_meV_per_atom": 164, "magnetic_order": "none"}, "notes_on_the_results": {"notes": ["Without the coupling, neither edge is a threefold level that lies clear of the other bands, so no split-off energy is given.", "The remaining notes are on the crystal's structure and ground state.", "Its volume ends 6% smaller than in the measured structure from which it began. The calculation leaves out thermal and zero-point expansion."]}, "run_times": {"this_property": ["r²SCAN single point, 2 runs (70 atoms): 11 s (16 k-points) and 18 s (72 k-points) on 16 vCPUs.", "r²SCAN single point with band energies, 3 runs (70 atoms, 16 k-points): from 8 s (bands at 15 k-points) to 81 s (bands at 82 k-points) on 16 vCPUs (AMD EPYC), summing to 1.7 min.", "r²SCAN+SOC single point with band energies (70 atoms, 16 k-points, with a search for the band edges over many further k-points): 19 s on 16 vCPUs (AMD EPYC).", "Together these used 40 vCPU-minutes."]}}